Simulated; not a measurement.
{"formula": "Y3Zn4Al7", "space_group": "C2/m", "property": "electric field gradients and quadrupole couplings", "method": {"name": "r²SCAN", "program": "dft", "known_error": "In our tests on 74 crystals, 83 quadrupole couplings of various elements lay typically 10% from the measured ones, and within 25% four times in five, though small ones can be far off."}, "notes": ["The gradients are for atoms at rest. Vzz is the tensor's principal value of largest size. A coupling is the size of eQVzz/h, for the isotope's tabulated quadrupole moment Q (Stone, IAEA, INDC(NDS)-0833, 2021). A site's number counts its element's sites in the structure's order."], "caution": "Some of these results are doubtful; see the notes after them.", "values": {"sites": {"Y1": {"Vzz_1e21_V_per_m2": -1.93, "asymmetry": 0.38}, "Y2": {"Vzz_1e21_V_per_m2": 2.26, "asymmetry": 0.44}, "Zn1": {"Vzz_1e21_V_per_m2": 4.0, "asymmetry": 0.59, "isotope": "67Zn", "quadrupole_coupling_size_MHz": 11.8, "highest_NQR_line_MHz": 3.34}, "Zn2": {"Vzz_1e21_V_per_m2": 1.26, "asymmetry": 0.02, "isotope": "67Zn", "quadrupole_coupling_size_MHz": 3.71, "highest_NQR_line_MHz": 1.11}, "Al1": {"Vzz_1e21_V_per_m2": 1.68, "asymmetry": 0.92, "Vzz_axis": "at 48° to its shortest bond (to Zn)", "isotope": "27Al", "quadrupole_coupling_size_MHz": 5.96, "highest_NQR_line_MHz": 1.6}, "Al2": {"Vzz_1e21_V_per_m2": -1.88, "asymmetry": 0.86, "Vzz_axis": "at 56° to its shortest bond (to Zn)", "isotope": "27Al", "quadrupole_coupling_size_MHz": 6.66, "highest_NQR_line_MHz": 1.8}, "Al3": {"Vzz_1e21_V_per_m2": 0.77, "asymmetry": 0.22, "Vzz_axis": "along a", "isotope": "27Al", "quadrupole_coupling_size_MHz": 2.73, "highest_NQR_line_MHz": 0.811}, "Al4": {"Vzz_1e21_V_per_m2": 1.18, "asymmetry": 0.22, "Vzz_axis": "along b", "isotope": "27Al", "quadrupole_coupling_size_MHz": 4.2, "highest_NQR_line_MHz": 1.25}}}, "structure": {"cell": {"a": 15.805, "b": 4.173, "c": 9.796, "beta": 127.31}, "sites": [["Y", "2a", 0, 0, 0], ["Y", "4i", 0.3159, 0, 0.3101], ["Zn", "4i", 0.1287, 0, 0.8501], ["Zn", "4i", 0.3411, 0, 0.7292], ["Al", "2c", 0, 0, 0.5], ["Al", "4i", 0.1573, 0, 0.4237], ["Al", "4i", 0.3301, 0, 0.9729], ["Al", "4i", 0.4931, 0, 0.7092]], "relaxed_in": "r²SCAN", "starting_structure": "a calculated one from the Alexandria database"}, "ground_state": {"method": "r²SCAN", "program": "dft", "energy_above_hull_meV_per_atom": 17, "magnetic_order": "none"}, "notes_on_the_results": {"notes": ["By Löwdin's projections, Al1's p orbital along the axis of Vzz holds 0.66 electrons, and the two across it 0.81 each on average; Al2's p orbital along the axis of Vzz holds 1.00 electrons, and the two across it 0.79 each on average; Al4's p orbital along the axis of Vzz holds 0.82 electrons, and the two across it 0.88 each on average. These counts move charge from anions to cations, so they compare only between sites with like neighbours, and to about 0.03 electron. In our tests such counts followed large changes of a gradient, but not always those of about 10%.", "At Y1, Y2, Zn1 and Zn2, a coarser mesh of k-points may change the gradient by up to a quarter, or by 0.04 × 10²¹ V/m² where it is small.", "Where the asymmetry is near 1, Vzz's sign and axis say little."]}, "run_times": {"this_property": ["r²SCAN single point with electric field gradients, 2 runs (14 atoms): 10 s (375 k-points) and 18 s (675 k-points) on 16 vCPUs (AMD EPYC).", "r²SCAN single point (14 atoms, 375 k-points): 15 s on 16 vCPUs (AMD EPYC).", "Together these used 11 vCPU-minutes."]}}